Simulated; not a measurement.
{"formula": "Co2IrPt3", "space_group": "Cmmm", "property": "Mössbauer parameters", "of": {"nucleus": "193Ir"}, "method": {"name": "r²SCAN", "program": "our DFT code", "known_error": "In our tests its isomer shifts missed 7 measured ones by 0.12 mm/s on average, of a range of 2.5, but none was in an alloy."}, "notes": ["The parameters are for atoms at rest. They are calculated with harder PAW data than usual. Velocities are for the γ ray of 73 keV. The splitting has the sign of eQVzz, for the ground level's tabulated quadrupole moment Q of +751 mb (Stone, IAEA, INDC(NDS)-0833, 2021).", "The hyperfine field rests on the calculated magnetic order, leaves out its orbital and dipolar parts, which can be as large, and isn't given as a value. It has hardly been tested at this nucleus, and may be several times off.", "The isomer shift is against Ir metal, from the density at the nucleus by a straight line that is fitted to the measured shifts of 7 sites. So few sites make the known error itself unsure, and five of them are complex ions, which we calculated in salts of our own choice. We have compared this nucleus's splitting with measurement in only one oxide, where they agreed.", "Spin–orbit coupling is left out, which can move the gradients at and beside Ir and Pt. In our tests it moved some heavy elements' by next to nothing, and Bi's in Bi₂Se₃ by over half.", "The gradients are those of the magnetic state, whose order, uneven filling of the orbitals or slight distortion can give a site a gradient or an asymmetry that the structure's symmetry forbids.", "In our repeats, our DFT code's and VASP's largest splittings of this nucleus differed by over a quarter in 8 of 34 crystals.", "The remaining notes are on the crystal's structure and ground state.", "r²SCAN puts the magnetic metals Cr, Fe and Co too low in energy beside many of their compounds, so one that has been made can seem unstable, most of all where that element is among its competing phases.", "r²SCAN can give a metal moments that are too large, or that the real one lacks, and can choose the wrong order."], "structure": {"cell": {"a": 3.813, "b": 11.411, "c": 7.672}, "sites": [["Co", "2a", 0, 0, 0], ["Co", "2d", 0, 0, 0.5], ["Co", "4i", 0, 0.3333, 0], ["Ir", "4j", 0, 0.3329, 0.5], ["Pt", "4l", 0, 0.5, 0.2446], ["Pt", "8n", 0, 0.1654, 0.2409]], "relaxed_in": "r²SCAN", "starting_structure": "a calculated one from the Alexandria database"}, "values": {"sites": {"Ir": {"isomer_shift_mm_per_s": -0.45, "contact_hyperfine_field_T": null}}}, "ground_state": {"method": "r²SCAN", "program": "our DFT code", "energy_above_hull_meV_per_atom": 79, "magnetic_order": "ferromagnetic"}, "notes_on_the_results": {"notes": ["At Ir, a coarser mesh of k-points changes the quadrupole splitting by 0.09 mm/s.", "At Ir the calculation gives a contact hyperfine field of −86.2 T, counted as positive along the crystal's net spin moment.", "By Löwdin's projections, Ir's d orbitals hold 7.99 electrons, and dxy + dx²−y² − (dxz + dyz)/2 − dz² is 0.00, with z along the axis of Vzz. These counts move charge from anions to cations, so they compare only between sites with like neighbours, and to about 0.03 electron. A positive imbalance makes Vzz more positive, but uneven p orbitals, which aren't counted, often outweigh it."]}, "run_times": {"this_property": ["Our DFT code, r²SCAN single point with electric field gradients, 2 runs (12 atoms, spin-polarised, 800 eV cutoff): 2.9 min (540 k-points) and 6.5 min (1,152 k-points) on 16 vCPUs (Intel Xeon).", "Our DFT code, r²SCAN single point (12 atoms, 600 k-points, spin-polarised): 2.4 min on 16 vCPUs (Intel Xeon).", "Together these used 3.1 vCPU-hours."]}}